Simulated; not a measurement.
{"formula": "Mg3ZnO4", "space_group": "P4/mmm", "property": "point defect", "of": {"defect": "Li on Zn's site"}, "method": {"name": "HSE06 supercell at one k-point, with the atoms held where r²SCAN left them after a search in PBEsol, and corrected for its size", "program": "VASP 6.6.1, with our DFT code for the band gap and the permittivities, and pydefect 0.10.1 for the correction", "known_error": "Only two deep acceptors' levels were checked, which were 0.06 and 0.13 eV deeper than measured."}, "notes": ["Charges from +1 to −1 were calculated, in a supercell of 96 atoms whose images lie 10.3 Å apart. There, at one mean-value k-point, away from Γ, VASP relaxed nine defect structures with PBEsol, and then, with r²SCAN, the best at each charge that the defect held. A relaxation stops, often at its first step in the second functional, once it is predicted to gain under 4 meV more in the first or 8 meV in the second, and that gain is counted. One that runs out of steps may have up to 50 meV left. The size correction (after Kumagai and Oba) uses a static permittivity of 11.9 to 12.4 by axis.", "Only the nearest neighbours are listed, so longer bonds may be left out.", "The remaining notes are on the crystal's structure and ground state.", "The gap in r²SCAN is typically 20 to 30% too narrow, by our tests."], "caution": "Some of these results are doubtful; see the notes after them.", "structure": {"cell": {"a": 2.987, "c": 8.439}, "sites": [["Mg", "1a", 0, 0, 0], ["Mg", "2h", 0.5, 0.5, 0.2505], ["Zn", "1b", 0, 0, 0.5], ["O", "1c", 0.5, 0.5, 0], ["O", "1d", 0.5, 0.5, 0.5], ["O", "2g", 0, 0, 0.2476]], "relaxed_in": "r²SCAN", "starting_structure": "a calculated one from the Alexandria database"}, "values": {"host_band_gap_eV": 4.52, "stable_charges": [0, -1], "further_charges_may_be_stable": true, "transition_levels": [{"charges": "0/-1", "above_valence_band_eV": null, "below_conduction_band_eV": null}]}, "ground_state": {"method": "r²SCAN", "program": "our DFT code", "energy_above_hull_meV_per_atom": 24, "magnetic_order": "none"}, "notes_on_the_results": {"notes": ["VASP then ran HSE06 on two of the defect's structures and on the perfect cell, with the atoms held. Those are the states that were stable in r²SCAN or might become so, and the hybrid hasn't tested any other charge. The valence-band top is the perfect cell's highest level, moved by r²SCAN's step from its k-point to the true top, and the gap of 4.5 eV is HSE06's by our DFT code.", "As the Fermi level rises through the gap, the defect's charge goes from 0 to −1. (0/−1) isn't settled: at a charge of 0, the search for a trapped hole found only one that has at most a quarter of its orbital on any one atom, and whose depth this method can't give. Such a carrier can still be a small polaron that one atom shares with its neighbours. By r²SCAN or r²SCAN+rVV10, with the self-interaction taken out, most that we examined had over two thirds of their orbital on seven atoms. It isn't known whether the defect can turn positive.", "Counting from the valence-band top, the study from r²SCAN's energies, in the same gap, has (0/−1) not settled.", "At a charge of −1, it has 6 O at 2.13 to 2.17 Å, where Zn had 6 O at 2.12 Å.", "In HSE06 some of the charge is in a band at a charge of 0, so that state is left out.", "These further numbers aren't settled. A state at a charge of 0 isn't counted, since some of the charge is in a band. If it is counted, then by HSE06's own states, at 0 and −1, (0/−1) lies 0.14 eV above the valence-band top. The energy of a hole in a wide orbital depends on the cell. At its one k-point, the perfect crystal's highest filled level lies 0.32 eV below the valence-band top, and the hole gains up to 0.14 eV by exchange with itself.", "HSE06 often makes so wide a gap too narrow, by a few tenths of an eV or, in the widest, by over 2 eV, so levels may lie further from one edge or both than is given, and one just inside the true gap may be missed.", "Another form of this crystal is 2 meV per atom lower, so this one may be unstable to a distortion that this supercell can't hold."]}, "run_times": {"this_property": ["Our DFT code, r²SCAN single point (8 atoms, 128 k-points): 5 s on 4 vCPUs (AMD EPYC).", "Our DFT code, HSE06 single point with band energies (8 atoms, 147 k-points, bands at 3 k-points): 23 s on 16 vCPUs (AMD EPYC).", "Our DFT code, r²SCAN single point with band energies (8 atoms, 288 k-points, bands at 4 k-points): 7 s on 4 vCPUs (AMD EPYC).", "Our DFT code, r²SCAN DFPT Γ-point phonons, permittivity and Born charges with their ground state (8 atoms, 128 k-points, further k-points of its own for the field's response): 21 s on 4 vCPUs (AMD EPYC).", "pydefect, finite-size charge corrections, 15 runs: 2 to 3 s each on 4 vCPUs, summing to 32 s.", "Its runs, timed or not, include those on the perfect crystal, and the semilocal search for the defect's structures."]}}